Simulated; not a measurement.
{"formula": "LiMg(NH3)2(BH4)3", "space_group": "P6_3/m", "property": "surface energy and band edges", "of": {"face": "(1 1 -2 1)", "terminations": ["H, with H at 0.43 Å, H (out of MgH3) at 0.57 Å, H2B at 0.86 Å, 2 H (out of H4B) at 1.03 Å, LiNH (out of LiN2H2) at 1.50 Å, H2B at 1.75 Å, H2B (out of H4B) at 1.92 Å, MgH2 (out of MgH3) at 2.38 Å, 4 H at 2.71 Å and LiN2 at 3.25 Å beneath it as cut", "H, with H at 0.43 Å, H (out of MgH3) at 0.57 Å, H2B at 0.86 Å, 2 H (out of H4B) at 1.03 Å, NH (out of LiN2H2) at 1.49 Å, H2B at 1.75 Å, H2B (out of H4B) at 1.92 Å, MgH2 (out of MgH3) at 2.38 Å, 4 H at 2.71 Å and LiN2 at 3.25 Å beneath it as cut"]}, "method": {"name": "r²SCAN on a slab", "program": "dft"}, "notes": ["The cut isn't flat, but goes round some atoms.", "The cut breaks 7.6 Li–H (1.98 Å) bonds per nm², for the two new faces together.", "The slab's two sides differ, so its energy and stress are their means, and any pair of numbers is in the order of the terminations.", "The slab is bare and stoichiometric. A learned potential (PET-OMat) chose its cut.", "The remaining notes are on the crystal's structure and ground state.", "The gap in r²SCAN is typically 20 to 30% too narrow, by our tests."], "caution": "Some of these results are doubtful; see the notes after them.", "structure": {"cell": {"a": 7.778, "c": 7.845}, "sites": [["Li", "2b", 0, 0, 0], ["Mg", "2c", "1/3", "2/3", 0.25], ["B", "6h", 0.0567, 0.3061, 0.25], ["N", "4f", "1/3", "2/3", 0.5205], ["H", "6h", 0.0313, 0.4496, 0.25], ["H", "6h", 0.1247, 0.7674, 0.25], ["H", "12i", 0.0221, 0.7881, 0.6216], ["H", "12i", 0.227, 0.6921, 0.5698]], "relaxed_in": "r²SCAN", "starting_structure": "a calculated one from the Open Quantum Materials Database", "slab": {"atoms": 250, "thickness_A": 17.4, "surface_cell": {"a": 11.05, "b": 11.05, "gamma": 75.1}}}, "values": {"mean_surface_energy_J_per_m2": null, "ionisation_energy_eV": null, "electron_affinity_eV": null}, "ground_state": {"method": "r²SCAN", "program": "dft", "energy_above_hull_meV_per_atom": 0, "magnetic_order": "none"}, "notes_on_the_results": {"notes": ["As cut, the slab has an electric field inside, from a polar cut or from charge that passes between its sides, and it wasn't relaxed. Another termination of this face needn't have one. Such a field tilts a slab's levels, and makes its energy depend on its thickness. So its figures are unreliable, and none is given as a value.", "The remaining notes are on the crystal's structure and ground state.", "The crystal's relaxation began in space group P6_3 with 50 atoms in the primitive cell, and ended within 0.03 Å of the higher symmetry of space group P6_3/m."], "on_the_method": {"known_error": "None applies, since it gives no value."}}, "run_times": {"this_property": ["The learned potential PET-OMat, first guess at the structure, which DFT may not use (50 atoms): 19 s on 4 vCPUs (AMD EPYC).", "The learned potential PET-OMat, screening and relaxations of candidate slabs, 7 runs: from 7 s (at most 128 atoms) to 19 min (at most 200 atoms, 5 faces) on 16 vCPUs (AMD EPYC), summing to 53 min.", "r²SCAN relaxation in a fixed cell, 4 runs (cell with vacuum): from 45 s (100 atoms, 9 k-points, 8 steps) to 3.4 min (300 atoms, 6 k-points, 10 steps) on 16 vCPUs (AMD EPYC), summing to 8.1 min.", "r²SCAN single point, 20 runs: from 9 s (50 atoms, 28 k-points) to 4.9 min (250 atoms, 25 k-points, cell with vacuum) on 16 vCPUs (AMD EPYC), summing to 21 min.", "r²SCAN single point, 4 runs (50 atoms): from 14 s (36 k-points) to 37 s (48 k-points) on 4 vCPUs (AMD EPYC), summing to 1.7 min.", "r²SCAN single point with band energies, 2 runs (cell with vacuum): 42 s (150 atoms, 9 k-points, bands at 16 k-points) and 3.4 min (300 atoms, 6 k-points, bands at 17 k-points) on 16 vCPUs (AMD EPYC).", "r²SCAN single point with band energies (50 atoms, 3×3×3 k-mesh, bands at 1 k-point): 11 s on 4 vCPUs (AMD EPYC).", "HSE06 single point, 2 runs: 21 s (50 atoms, 3×3×3 k-mesh) and 45 s (100 atoms, 4 k-points, cell with vacuum) on 16 vCPUs (AMD EPYC).", "Together these used 23 vCPU-hours.", "These runs were for 8 cuts of its faces together."]}}